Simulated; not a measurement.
{"material": "Au₃In₂ with Ga on 2 of 8 In sites", "family": "alloyed compounds of solder joints and wire bonds", "design": {"compound": "Au3In2", "pad_additive": "none", "pad_percent": 50, "solder_additive": "Ga", "solder_percent": 30}, "formula": "Au6In3Ga", "started_from": "a structure of the plain compound from a list of calculated crystals, which a learned potential may have relaxed", "space_group_of_that_start": "P-3m1", "method": "r²SCAN, at 0 K, with the cell and atoms relaxed and without spin–orbit coupling", "check_against_measurements": {"summary": "For plain compounds the change of volume passed its check against diffraction, where differences between two missed by 1.6 percentage points (root mean square, 106 crystals), or 2.1 for those of Fe and Co (19). So did an additive's effect on it in alloys without Fe or Co, missing by 0.8 in 10 series. The heat was compared with calorimetry on 52 crystals, and on 11 additions, whose effects it missed by 3.7 kJ for each mole of atoms, against a bar of 2.5, and the energy above rivals is unchecked.", "properties": {"change of volume": {"bar": "missed, with an error in an additive's effect of 1.01 percentage points in alloys with Fe or Co, the only ones that missed, against a bar of 1 and 1.7 for predicting no change", "least_change_taken_as_resolved": "2.2 percentage points"}, "heat of reaction": {"bar": "missed, with an error in a change of 11 kJ for each mole of atoms, against a bar of 8 and 27 for predicting no change", "least_change_taken_as_resolved": "11.1 kJ/mol of atoms"}}}, "warnings": "The compound is in the lowest of the ordered structures that were tried, which isn't always the one that is known, and it may form only when hot or under pressure. Most measured compounds of Cu, Ni, Fe and Co give out more heat than is calculated, so a positive heat needn't mean that one doesn't form. The rivals are the elements and a list of binary compounds, calculated in the same way, with no solid solutions or ternary compounds. Phonons aren't tested.", "volume_change_on_forming_from_the_solid_elements_percent": 1.34, "heat_of_formation_kJ_per_mole_of_atoms": -19.73, "energy_above_its_rivals_kJ_per_mole_of_atoms": 0.26, "rivals_lowest_mixture_by_shares_of_the_atoms": {"Au3In2": 0.6, "Au7In3": 0.2, "AuGa": 0.2}, "largest_move_of_an_atom_on_relaxing_angstrom": 0.37, "largest_strain_of_the_cells_shape_percent": 1.9, "passes_the_test_of_stability": true, "test_of_stability": "On relaxing, no atom moves by over 0.6 Å and the cell's shape strains by at most 12%. The crystal also lies at most 5 kJ for each mole of atoms above its rivals, or, if the compound without additives already lies above its own rivals, at most 5 kJ more than that.", "volume_cubic_angstrom_per_atom": 20.597, "density_g_per_cm3": 12.867, "structure_before_relaxing": {"cell_angstrom": [[7.3054, 0.0, 0.0], [-1.5479, 7.1396, 0.0], [-2.8788, -3.5698, 7.943]], "symbols": ["Ga", "In", "Au", "Au", "Au", "In", "Ga", "Au", "Au", "Au", "In", "In", "Au", "Au", "Au", "In", "In", "Au", "Au", "Au"], "fractional_positions": [[0.07812, 0.75521, 0.58333], [0.42188, 0.74479, 0.91667], [0.32113, 0.5122, 0.58333], [0.17887, 0.9878, 0.91667], [0.75, 0.75, 0.75], [0.57812, 0.25521, 0.08333], [0.92188, 0.24479, 0.41667], [0.82113, 0.0122, 0.08333], [0.67887, 0.4878, 0.41667], [0.25, 0.25, 0.25], [0.57812, 0.25521, 0.58333], [0.92188, 0.24479, 0.91667], [0.82113, 0.0122, 0.58333], [0.67887, 0.4878, 0.91667], [0.25, 0.25, 0.75], [0.07812, 0.75521, 0.08333], [0.42188, 0.74479, 0.41667], [0.32113, 0.5122, 0.08333], [0.17887, 0.9878, 0.41667], [0.75, 0.75, 0.25]]}, "structure_after_relaxing": {"cell_angstrom": [[7.2868, -0.0492, 0.0013], [-1.5918, 7.0468, -0.086], [-2.8472, -3.5944, 8.0781]], "symbols": ["Ga", "In", "Au", "Au", "Au", "In", "Ga", "Au", "Au", "Au", "In", "In", "Au", "Au", "Au", "In", "In", "Au", "Au", "Au"], "fractional_positions": [[0.09416, 0.7541, 0.60331], [0.42594, 0.73277, 0.91932], [0.28233, 0.48351, 0.57451], [0.17167, 0.96194, 0.90974], [0.7241, 0.7712, 0.7432], [0.57406, 0.26723, 0.08068], [0.90584, 0.2459, 0.39669], [0.82833, 0.03806, 0.09026], [0.71767, 0.51649, 0.42549], [0.2759, 0.2288, 0.2568], [0.58253, 0.25608, 0.56209], [0.91451, 0.22734, 0.88816], [0.82167, 0.00725, 0.54274], [0.68681, 0.47962, 0.89211], [0.24858, 0.26818, 0.77939], [0.08549, 0.77266, 0.11184], [0.41747, 0.74392, 0.43791], [0.31319, 0.52038, 0.10789], [0.17833, 0.99275, 0.45726], [0.75142, 0.73182, 0.22061]]}, "additives_sites": "One ordered arrangement, the lowest that the learned potential PET-MAD found on relaxing candidates. It also gave the starting volume.", "unused_percentage": "Where the design's additive is \"none\", nothing is added, and the percentage beside it has no effect.", "run_times": ["search of arrangements with the learned potential PET-MAD (20 atoms): 53 s on 16 vCPUs (AMD EPYC).", "r²SCAN relaxation of the cell, 2 runs (20 atoms): 871 to 2,074 s each on 16 vCPUs (Intel Xeon).", "r²SCAN bands in the DFT code (20 atoms): 143 s on 16 vCPUs (AMD EPYC)."]}